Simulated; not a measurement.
{"material": "amorphous SiO₂/largely crystalline HfO₂ with an oxide layer of V, at 3.6×10¹⁴ cations/cm²", "family": "thinner and thicker dipole layers between amorphous silica and largely crystalline hafnia", "design": {"dopant": "V", "codopant": null, "share": 50, "cations": 4}, "added_cations_1e14_per_cm2": {"V": 3.63}, "method": "Learned potentials made this structure. NEP89 quenched the two films, and PET-MAD relaxed them, and then, with every mass set to 25 u, melted the middle of the stack at 5000 K, held it at 3200 K for 4.5 ps, cooled it to 1400 K in 9 ps and then to 100 K, and relaxed it. r²SCAN at 500 eV (PAW, Γ point, dipole correction) then relaxed it for up to 12 steps, towards 0.12 eV/Å. Atoms tagged 0 stayed where the potentials put them, and those tagged 2 moved as one body. The undoped stacks' and crystalline oxides' values were calculated beforehand in the DFT code, with the same PAW files. A threshold shift is the vacuum step of a blank, which is the same stack with a layer of HfO₂, less this stack's. The blank's layer has as many cations as this one. What HSE06 adds to the blank is taken from a blank with eight. No cell was tested for whether bonds still join the silica to the hafnia.", "check_against_measurements": "At this dose the method failed its check. With La, Al and Y, mean shifts from the blank were 0.165 V off, where predicting no shift gives 0.166, though the three came out in the measured order. From the stack with no layer, which wasn't the check's zero, they were 0.05 V off. The measured values were interpolated or scaled from other doses, and the other elements and quantities are unchecked at this one. No measured shift was compared for V.", "limits": "There is no silicon channel, gate metal or fixed charge, and the layer was put at the interface by hand. The potentials have no explicit long-range electrostatics. PET-MAD's energies favour large dipoles more than r²SCAN's do, so it probably exaggerates differences between layers. The slab's free faces can set its gap. The melt's height is fixed by an assumed volume for each oxide, which the added thickness mostly repeats.", "note": "This is one small glass. Its step scatters from glass to glass by 0.6 to 1.2 V, depending on the layer, so only the mean of many is a prediction. A state's shares are as the DFT code divides it among the atoms, and another division would give other shares.", "zero_of_the_shifts": "The blank only adds HfO₂ to HfO₂, which should shift nothing, yet its vacuum step lies 0.21 ± 0.05 V from that of the stack with no layer, for an unknown cause. So the zero of these shifts is unsure by about that much, and those from the blank were mostly more negative than the measured ones. This layer's mean shift is negative from the blank and positive from the stack with no layer, so the calculation doesn't show which way it moves a threshold.", "threshold_shift_of_all_cells_V": {"mean": -0.183, "standard_error": 0.064, "cells": 127, "mean_from_the_stack_with_no_layer": 0.032}, "r2SCAN": {"vacuum_step_hafnia_less_silica_eV": -2.293, "slab_gap_eV": 2.444, "highest_filled_state_shares": {"Si": 0.02, "O": 0.96, "Hf": 0.02, "V": 0.0}, "lowest_empty_state_shares": {"Si": 0.0, "O": 0.22, "Hf": 0.04, "V": 0.74}, "threshold_shift_V": 0.955, "largest_force_left_eV_per_angstrom": 0.546, "dopants": {"V": {"effective_coordination_number": 3.66, "oxygen_bond_angstrom": 1.718, "share_of_its_oxygens_on_Si": 0.0, "share_of_its_oxygens_on_Hf": 0.88}}, "Si_O_Si_bridges": 44, "oxygens_on_one_Si": 8, "O_O_bonds": 0}, "structure_from_the_learned_potentials": {"cell_angstrom": [10.5, 10.5, 28.0], "elements": "Si O O O O Si Si O O O Si O Si O O Si Si O Si Si O O O O O O O Si O O Si O O O O O O O Si O Si Si O O Si O Si O O O O Si O O O O Si O O O Si O O Si O O Si O O Si Si Si O O O O Hf O O Hf Hf O O O O O Hf O O O O O Hf O O O Hf O O O O O O Hf O O Hf Hf Hf O O O O O Hf O O Hf Hf Hf O O Hf O O Hf O O O O Hf Hf O O Hf O Hf O Hf Hf O Hf Hf O O O V V O O O V V O O O O O", "tags": "11111010010010001101010101001101001111001001101010010010000111100101101111211121121112111212112221221111212212122111111222222121212211222212222211111111111111", "positions_angstrom": [[7.02, 4.281, 11.687], [6.418, 9.26, 12.158], [2.583, 8.163, 10.163], [10.374, 3.544, 16.617], [8.803, 10.132, 12.175], [1.683, 9.349, 5.773], [9.175, 6.918, 9.481], [3.358, 4.165, 8.368], [4.925, 0.256, 5.53], [8.581, 8.215, 10.314], [9.61, 0.079, 5.957], [5.833, 0.377, 7.997], [2.971, 1.391, 11.261], [0.012, 7.313, 8.649], [5.95, 8.423, 5.201], [5.747, 9.278, 8.267], [8.1, 1.956, 9.872], [1.525, 2.009, 11.634], [7.364, 8.308, 6.045], [5.42, 2.211, 13.12], [2.105, 6.207, 7.616], [1.395, 5.495, 12.5], [8.967, 1.576, 5.779], [10.29, 3.856, 11.126], [4.511, 8.769, 7.321], [5.274, 8.684, 9.694], [7.072, 8.589, 7.628], [4.584, 9.181, 5.727], [9.544, 1.616, 10.564], [10.232, 8.662, 16.195], [1.116, 0.447, 8.078], [4.082, 1.765, 12.351], [8.209, 4.13, 6.469], [3.106, 8.949, 5.049], [8.124, 3.044, 15.017], [4.561, 7.35, 11.819], [7.198, 0.673, 10.341], [5.149, 2.136, 14.732], [8.014, 2.541, 6.701], [8.266, 6.064, 8.369], [7.258, 0.081, 11.875], [0.682, 6.831, 7.244], [0.907, 7.991, 6.166], [9.963, 2.438, 13.216], [9.32, 8.643, 11.77], [1.533, 2.036, 8.063], [10.469, 2.377, 11.661], [8.243, 2.182, 8.273], [1.554, 5.196, 9.969], [2.145, 10.183, 7.084], [6.48, 2.259, 6.293], [1.682, 9.363, 10.725], [10.131, 0.107, 7.514], [10.202, 5.732, 6.588], [6.799, 5.799, 11.208], [7.892, 6.78, 5.876], [8.597, 5.654, 6.82], [3.987, 2.076, 7.103], [8.492, 9.428, 5.637], [9.791, 6.19, 10.789], [0.53, 5.248, 11.18], [4.0, 6.276, 9.466], [7.403, 3.301, 10.457], [5.31, 1.259, 6.734], [0.48, 10.253, 5.079], [3.433, 1.878, 9.765], [3.064, 2.584, 8.301], [1.124, 10.298, 9.537], [8.756, 7.621, 12.945], [2.675, 5.5, 8.936], [4.125, 7.65, 10.304], [9.094, 3.65, 13.893], [6.723, 1.28, 12.833], [3.579, 8.929, 15.564], [1.874, 9.354, 21.137], [7.783, 8.449, 15.487], [5.316, 0.92, 18.57], [7.142, 0.341, 19.313], [8.872, 9.354, 21.135], [3.736, 2.751, 16.121], [1.92, 6.622, 18.781], [3.624, 9.028, 22.949], [7.994, 2.867, 17.968], [8.906, 6.199, 16.775], [9.967, 4.929, 14.448], [1.869, 1.381, 20.935], [8.832, 6.474, 18.662], [3.733, 5.814, 19.265], [3.538, 0.313, 19.367], [5.373, 4.102, 21.135], [2.401, 3.577, 15.02], [8.874, 4.106, 21.139], [5.571, 6.826, 18.835], [1.676, 5.404, 17.226], [3.622, 1.335, 22.89], [0.122, 6.587, 22.9], [3.624, 10.467, 21.419], [0.101, 5.311, 19.209], [7.123, 6.586, 22.895], [1.874, 4.106, 21.134], [0.749, 7.084, 14.815], [0.128, 0.108, 19.329], [0.033, 7.899, 18.648], [1.803, 1.224, 18.799], [0.126, 3.776, 22.949], [6.58, 0.786, 16.747], [5.373, 7.881, 22.525], [0.122, 10.469, 21.42], [6.428, 7.315, 12.427], [7.122, 3.776, 22.951], [1.544, 10.259, 17.305], [0.122, 9.029, 22.948], [8.871, 1.382, 20.939], [0.177, 2.594, 19.01], [1.553, 5.352, 14.428], [2.298, 2.892, 17.753], [5.154, 2.727, 17.8], [8.913, 1.423, 18.87], [9.313, 7.068, 14.974], [8.872, 7.882, 22.526], [8.874, 6.633, 20.941], [3.624, 6.586, 22.897], [5.372, 2.63, 22.525], [5.37, 1.381, 20.939], [0.122, 1.336, 22.892], [6.808, 2.745, 16.397], [7.121, 9.027, 22.95], [9.012, 10.356, 17.493], [5.371, 6.629, 20.942], [5.203, 9.335, 17.795], [8.873, 2.63, 22.525], [1.872, 7.883, 22.529], [6.257, 6.442, 14.236], [3.719, 0.81, 16.893], [0.123, 5.221, 21.426], [5.374, 9.352, 21.133], [3.624, 5.219, 21.424], [7.124, 1.335, 22.896], [7.217, 9.37, 17.032], [7.124, 5.218, 21.423], [1.872, 6.633, 20.944], [1.873, 2.631, 22.521], [7.124, 10.469, 21.422], [3.623, 3.777, 22.949], [5.741, 3.698, 12.534], [2.832, 8.179, 18.071], [0.769, 3.951, 17.829], [0.048, 9.353, 17.621], [7.033, 5.523, 19.224], [2.758, 10.297, 11.49], [5.302, 4.298, 15.888], [3.496, 9.484, 17.02], [5.079, 5.935, 15.382], [3.543, 6.084, 14.791], [0.437, 8.773, 11.593], [8.203, 4.362, 12.769], [5.301, 6.774, 16.878], [7.377, 7.963, 18.547]]}, "structure_after_r2SCAN": {"cell_angstrom": [10.5, 10.5, 28.0], "elements": "Si O O O O Si Si O O O Si O Si O O Si Si O Si Si O O O O O O O Si O O Si O O O O O O O Si O Si Si O O Si O Si O O O O Si O O O O Si O O O Si O O Si O O Si O O Si Si Si O O O O Hf O O Hf Hf O O O O O Hf O O O O O Hf O O O Hf O O O O O O Hf O O Hf Hf Hf O O O O O Hf O O Hf Hf Hf O O Hf O O Hf O O O O Hf Hf O O Hf O Hf O Hf Hf O Hf Hf O O O V V O O O V V O O O O O", "tags": "11111010010010001101010101001101001111001001101010010010000111100101101111211121121112111212112221221111212212122111111222222121212211222212222211111111111111", "positions_angstrom": [[6.926, 4.5, 11.53], [6.392, 9.538, 12.106], [2.55, 8.243, 10.077], [10.203, 4.135, 16.501], [8.816, 10.354, 12.069], [1.683, 9.349, 5.773], [9.161, 6.922, 9.461], [3.358, 4.165, 8.368], [4.925, 0.256, 5.53], [8.619, 8.261, 10.284], [9.61, 0.079, 5.957], [5.833, 0.377, 7.997], [2.921, 1.42, 11.291], [0.012, 7.313, 8.649], [5.95, 8.423, 5.201], [5.747, 9.278, 8.267], [8.071, 2.264, 9.865], [1.424, 1.864, 11.735], [7.364, 8.308, 6.045], [5.359, 2.459, 13.06], [2.105, 6.207, 7.616], [1.461, 6.36, 12.309], [8.967, 1.576, 5.779], [10.912, 4.14, 11.946], [4.511, 8.769, 7.321], [5.288, 8.676, 9.7], [7.072, 8.589, 7.628], [4.584, 9.181, 5.727], [9.515, 2.281, 10.642], [10.119, 9.242, 15.966], [1.116, 0.447, 8.078], [4.03, 1.887, 12.358], [8.209, 4.13, 6.469], [3.106, 8.949, 5.049], [7.978, 3.573, 14.947], [4.476, 7.52, 11.835], [7.238, 0.97, 10.383], [5.048, 2.565, 14.663], [8.014, 2.541, 6.701], [8.266, 6.064, 8.369], [7.257, 0.351, 11.886], [0.682, 6.831, 7.244], [0.907, 7.991, 6.166], [9.794, 2.541, 13.369], [9.298, 8.838, 11.7], [1.533, 2.036, 8.063], [10.508, 2.592, 11.889], [8.243, 2.182, 8.273], [1.518, 5.175, 9.949], [2.145, 10.183, 7.084], [6.48, 2.259, 6.293], [1.685, 9.43, 10.721], [10.131, 0.107, 7.514], [10.202, 5.732, 6.588], [6.743, 6.048, 11.148], [7.892, 6.78, 5.876], [8.597, 5.654, 6.82], [3.987, 2.076, 7.103], [8.492, 9.428, 5.637], [9.69, 6.022, 10.699], [0.64, 5.528, 11.216], [3.962, 6.287, 9.532], [7.217, 3.595, 10.221], [5.31, 1.259, 6.734], [0.48, 10.253, 5.079], [3.373, 1.922, 9.804], [3.064, 2.584, 8.301], [1.095, 10.38, 9.566], [8.699, 7.865, 12.889], [2.675, 5.5, 8.936], [4.071, 7.706, 10.291], [9.03, 3.946, 13.79], [6.683, 1.515, 12.876], [3.493, 9.442, 15.41], [1.71, 9.938, 21.017], [7.667, 8.932, 15.387], [5.157, 1.439, 18.436], [6.984, 0.873, 19.196], [8.708, 9.938, 21.015], [3.575, 3.234, 15.978], [1.753, 7.158, 18.654], [3.46, 9.612, 22.83], [7.817, 3.386, 17.866], [8.718, 6.642, 16.682], [9.884, 5.285, 14.23], [1.705, 1.965, 20.815], [8.658, 7.002, 18.553], [3.574, 6.421, 19.168], [3.375, 0.843, 19.237], [5.209, 4.686, 21.015], [2.285, 4.077, 14.851], [8.71, 4.69, 21.019], [5.404, 7.464, 18.714], [1.6, 5.86, 17.183], [3.458, 1.919, 22.77], [-0.042, 7.171, 22.78], [3.46, 11.05, 21.299], [-0.06, 5.867, 19.101], [6.959, 7.17, 22.775], [1.71, 4.689, 21.014], [0.626, 7.422, 14.913], [-0.034, 0.625, 19.203], [-0.137, 8.44, 18.442], [1.628, 1.728, 18.686], [-0.039, 4.36, 22.829], [6.421, 1.306, 16.66], [5.208, 8.465, 22.405], [-0.042, 11.052, 21.3], [6.368, 7.59, 12.313], [6.957, 4.36, 22.831], [1.397, 10.812, 17.158], [-0.042, 9.613, 22.828], [8.706, 1.966, 20.819], [0.009, 3.118, 18.89], [1.428, 5.817, 14.2], [2.111, 3.333, 17.575], [4.959, 3.239, 17.684], [8.743, 1.943, 18.741], [9.183, 7.521, 14.932], [8.708, 8.466, 22.406], [8.71, 7.217, 20.821], [3.46, 7.169, 22.777], [5.208, 3.214, 22.405], [5.206, 1.965, 20.819], [-0.042, 1.919, 22.772], [6.638, 3.27, 16.283], [6.957, 9.611, 22.83], [8.866, 10.888, 17.341], [5.206, 7.213, 20.822], [5.06, 9.782, 17.714], [8.709, 3.214, 22.405], [1.708, 8.467, 22.409], [6.213, 6.82, 14.166], [3.616, 1.279, 16.736], [-0.041, 5.804, 21.306], [5.21, 9.936, 21.013], [3.46, 5.803, 21.304], [6.959, 1.918, 22.776], [7.078, 9.896, 16.892], [6.959, 5.802, 21.304], [1.707, 7.217, 20.824], [1.709, 3.214, 22.401], [6.96, 11.052, 21.302], [3.458, 4.36, 22.829], [5.657, 3.912, 12.386], [2.644, 8.698, 17.88], [0.619, 4.46, 17.723], [-0.099, 9.891, 17.42], [6.856, 6.124, 19.124], [2.804, 10.311, 11.489], [5.121, 4.773, 15.755], [3.364, 9.988, 16.871], [4.947, 6.417, 15.268], [3.433, 6.592, 14.657], [0.416, 8.895, 11.584], [8.198, 4.413, 12.504], [5.162, 7.241, 16.774], [7.265, 8.519, 18.403]]}, "run_times": ["melt and quench of 2 cells with the learned potential PET-MAD, 64 runs (158 atoms): 4,164 to 5,514 s each on 4 vCPUs (AMD EPYC).", "r²SCAN relaxation, 128 runs (158 atoms): 107 to 878 s each on 16 vCPUs (AMD EPYC, Intel Xeon).", "HSE06 single point, 4 runs (158 atoms): 490 to 1,251 s each on 16 vCPUs (AMD EPYC, Intel Xeon)."]}